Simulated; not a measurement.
{"formula": "Na2InNpSe4", "space_group": "P2/m", "property": "Mössbauer parameters", "of": {"nucleus": "237Np"}, "method": {"name": "r²SCAN+rVV10", "program": "dft", "known_error": "In our tests its isomer shifts missed 6 measured ones by 6 mm/s on average, of a range of 92."}, "notes": ["The parameters are for atoms at rest. They are calculated with harder PAW data than usual. Velocities are for the γ ray of 59.54 keV. The coupling is eQVzz, for the ground level's tabulated quadrupole moment Q of +3886 mb (Stone, IAEA, INDC(NDS)-0833, 2021).", "The isomer shift is against NpAl₂, from the density at the nucleus by a straight line that is fitted to the measured shifts of 6 sites. So few sites, of which only one is in a metal, make the known error itself unsure. The one of Np(VI) was missed by 16 mm/s when it was left out of the fit. We haven't compared this nucleus's calculated couplings with measured ones.", "Spin–orbit coupling is left out, which can move the gradients at and beside In and Np. In our tests it moved some heavy elements' by next to nothing, and Bi's in Bi₂Se₃ by over half.", "The gradients are those of the magnetic state, whose order, uneven filling of the orbitals or slight distortion can give a site a gradient or an asymmetry that the structure's symmetry forbids.", "The remaining notes are on the crystal's structure and ground state.", "A partly filled 5f shell has several states in r²SCAN, and a calculation can end in one that is up to 0.1 eV per atom above the lowest, with another gap and another ranking of the magnetic orders.", "The ground state's moments on neptunium are the spins alone, without the orbital moments that spin–orbit coupling brings. The real moments on neptunium, and their order, may be quite different, or they may vanish.", "r²SCAN puts the filled 5f levels of neptunium too high and the empty ones too low, which can close a gap, and then makes its magnetic order unreliable.", "r²SCAN+rVV10 can give a metal moments that are too large, or that the real one lacks, and can choose the wrong order."], "caution": "The crystal's structure or ground state is in some doubt; see the notes after the results.", "structure": {"cell": {"a": 7.198, "b": 4.09, "c": 7.279, "beta": 109.24}, "sites": [["Na", "1a", 0, 0, 0], ["Na", "1e", 0.5, 0.5, 0], ["In", "1f", 0, 0.5, 0.5], ["Np", "1g", 0.5, 0, 0.5], ["Se", "2m", 0.2293, 0, 0.7266], ["Se", "2n", 0.247, 0.5, 0.2623]], "relaxed_in": "r²SCAN+rVV10", "starting_structure": "a calculated one from the Alexandria database"}, "values": {"sites": {"Np": {"isomer_shift_mm_per_s": 18, "quadrupole_coupling_mm_per_s": null}}}, "ground_state": {"method": "r²SCAN+rVV10", "program": "dft", "energy_above_hull_meV_per_atom": 37, "magnetic_order": "ferromagnetic", "kind_of_order_is_decided_in_this_method": false}, "notes_on_the_results": {"notes": ["At Np the calculation gives a quadrupole coupling eQVzz of +21.80 mm/s, from Vzz = +11.1 along c and η = 0.17, with Vzz in 10²¹ V/m².", "No quadrupole coupling is given as a value, since the f shell may be partly filled, and this calculation can't be relied on for which of its orbitals are filled.", "No hyperfine field is given, since at Np it usually comes mostly from the 5f electrons' orbital moment, which needs spin–orbit coupling.", "The remaining notes are on the crystal's structure and ground state.", "The magnetic order is undecided, since the lowest states are too close to rank with confidence."]}, "run_times": {"this_property": ["r²SCAN+rVV10 single point with electric field gradients, 2 runs (8 atoms, spin-polarised, 800 eV cutoff): 24 min (972 k-points) and 29 min (1,936 k-points) on 32 vCPUs (Intel Xeon)."]}}